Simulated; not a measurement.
{"formula": "HgGa4Sb4Te", "space_group": "R3m", "property": "point defect", "of": {"defect": "Hg vacancy"}, "method": {"name": "HSE06 supercell at one k-point, with the atoms held where r²SCAN+rVV10 left them after a search in PBEsol, and corrected for its size", "program": "VASP 6.6.1, with our DFT code for the band gap and the permittivities, and pydefect 0.10.1 for the correction"}, "notes": ["At a charge of 0 or above, the vacancy's holes can bond the anions around it in many ways. So further starting structures brought those anions together, or moved one towards the empty site. The most promising new structures, if any, were also relaxed in r²SCAN+rVV10, and count where it finds them clearly lower. A still lower one isn't ruled out.", "A shallow level's depth isn't the hybrid's own, since the model takes its mass and permittivity from the study in r²SCAN.", "The remaining notes are on the crystal's structure and ground state.", "Without spin–orbit coupling, a narrow gap in r²SCAN+rVV10 of a compound of Sb, Te, Hg or Tl can be too wide as well as too narrow.", "With spin–orbit coupling a gap in r²SCAN+rVV10 is usually too narrow, so it needn't be nearer the real one than the gap without."], "caution": "Some of these results are doubtful; see the notes after them.", "values": {"host_band_gap_eV": 0.57, "stable_charges": [0, -1, -2], "transition_levels": [{"charges": "0/-1", "above_valence_band_eV": 0.02, "below_conduction_band_eV": 0.55, "kind": "shallow acceptor"}, {"charges": "-1/-2", "above_valence_band_eV": 0.08, "below_conduction_band_eV": 0.49, "kind": "shallow acceptor"}]}, "structure": {"cell": {"a": 4.352, "c": 54.059}, "sites": [["Hg", "3a", 0, 0, 0], ["Ga", "3a", 0, 0, 0.196], ["Ga", "3a", 0, 0, 0.3993], ["Ga", "3a", 0, 0, 0.594], ["Ga", "3a", 0, 0, 0.7976], ["Sb", "3a", 0, 0, 0.0502], ["Sb", "3a", 0, 0, 0.245], ["Sb", "3a", 0, 0, 0.4483], ["Sb", "3a", 0, 0, 0.8466], ["Te", "3a", 0, 0, 0.6425]], "relaxed_in": "r²SCAN+rVV10", "starting_structure": "a calculated one, made by putting other elements into a structure from the Materials Project or the Crystallography Open Database and relaxing it with the learned potential PET-OMat"}, "ground_state": {"method": "r²SCAN+rVV10", "program": "our DFT code", "energy_above_hull_meV_per_atom": 15, "magnetic_order": "none"}, "notes_on_the_results": {"notes": ["Charges from +2 to −2 were calculated, in a supercell of 70 atoms whose images lie 11.5 Å apart. There, at one mean-value k-point, away from Γ, VASP relaxed 14 defect structures with PBEsol, and then, with r²SCAN+rVV10, the best at each charge that the defect held. A relaxation stops, often at its first step in the second functional, once it is predicted to gain under 4 meV more in the first or 8 meV in the second, and that gain is counted. One that runs out of steps may have up to 50 meV left. The size correction (after Kumagai and Oba) uses a static permittivity of 15.3 to 15.4 by axis, from our DFT code's perturbation theory with r²SCAN. That functional gives this crystal a direct gap of only 0.22 eV, so the permittivity is a rough one, from a coarse k-mesh that avoids the points of high symmetry.", "VASP then ran HSE06 on two of the defect's structures and on the perfect cell, with the atoms held. Those are the states that were stable in r²SCAN or might become so, and the hybrid hasn't tested any other charge. The valence-band top is the perfect cell's highest level, moved by r²SCAN's step from its k-point to the true top, and the gap of 0.6 eV is HSE06's by our DFT code. Spin–orbit coupling is left out, and may narrow that gap by up to a few tenths of an eV.", "As the Fermi level rises through the gap, the defect's charge goes from 0 to −1, then −2. (0/−1) is shallow: no deeper state of its hole was found, and a hydrogen-like model with a calculated band mass of 0.36 free-electron masses binds it by roughly 0.021 eV. (−1/−2) is shallow: no deeper state of its hole was found, and a hydrogen-like model with a calculated band mass of 0.36 free-electron masses binds it by roughly 0.083 eV. No positive state was found to be stable in the gap.", "Counting from the valence-band top, the study from r²SCAN+rVV10's energies, in the same gap, has (0/−1) shallow, about 0.021 eV from the valence-band top by a hydrogen-like model; (−1/−2) shallow, about 0.083 eV from the valence-band top by a hydrogen-like model.", "At a charge of −2, its nearest Sb (at first 2.71 Å away) moves about 0.4 Å inwards, and its 3 nearest Te (at first 2.83 Å away) move about 0.3 Å inwards.", "In HSE06 some of the charge is in a band at a charge of −1, so that state is left out.", "These further numbers aren't settled. A state at a charge of −1 isn't counted, since some of the charge is in a band. If it is counted, then by HSE06's own states, at −1 and −2, (−1/−2) lies 0.21 eV above the valence-band top. The energy of so spread a hole depends on the cell. At its one k-point, the perfect crystal's highest filled level lies 0.22 eV below the valence-band top, and the hole gains up to 0.06 eV by exchange with itself."], "on_the_method": {"known_error": "This sort of defect wasn't checked systematically, but donors' levels deeper than 0.1 eV were 0.3 eV from measured ones on average, and anion vacancies' 0.5 eV."}}, "run_times": {"this_property": ["Our DFT code, r²SCAN single point, 2 runs (10 atoms): 8 s (49 k-points) and 14 s (169 k-points) on 4 vCPUs (AMD EPYC).", "Our DFT code, r²SCAN single point with band energies, 3 runs (10 atoms, 100 k-points): from 12 s (bands at 3 k-points) to 18 s (bands at 55 k-points) on 4 vCPUs (AMD EPYC), summing to 47 s.", "Our DFT code, HSE06 single point with band energies, 2 runs (10 atoms, 64 k-points, bands at 3 k-points): 2.3 to 2.4 min each on 16 vCPUs (AMD EPYC).", "Our DFT code, r²SCAN single point with band energies (10 atoms, 100 k-points, bands at 4 k-points): 12 s on 4 vCPUs (Intel Xeon 6975P-C).", "Our DFT code, r²SCAN DFPT permittivity and Born charges with their ground state (10 atoms, 25 k-points): 5.8 min on 4 vCPUs (AMD EPYC 9R45).", "Our DFT code, r²SCAN DFPT Γ-point phonons with their ground state (10 atoms, 25 k-points): 52 min on 4 vCPUs (Intel Xeon 6975P-C).", "pydefect, finite-size charge corrections, 12 runs: 2 to 3 s each on 4 vCPUs, summing to 26 s.", "Its runs, timed or not, include those on the perfect crystal, and the semilocal search for the defect's structures."]}}